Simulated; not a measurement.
{"formula": "NpNbO4", "space_group": "C2/c", "property": "Mössbauer parameters", "of": {"nucleus": "237Np"}, "method": {"name": "r²SCAN", "program": "dft", "known_error": "In our tests its isomer shifts missed 6 measured ones by 6 mm/s on average, of a range of 92."}, "notes": ["The parameters are for atoms at rest. They are calculated with harder PAW data than usual. Velocities are for the γ ray of 59.54 keV. They are calculated without the U, on the structure and in the magnetic order that r²SCAN+U gave. The coupling is eQVzz, for the ground level's tabulated quadrupole moment Q of +3886 mb (Stone, IAEA, INDC(NDS)-0833, 2021).", "The isomer shift is against NpAl₂, from the density at the nucleus by a straight line that is fitted to the measured shifts of 6 sites. So few sites, of which only one is in a metal, make the known error itself unsure. The one of Np(VI) was missed by 16 mm/s when it was left out of the fit. We haven't compared this nucleus's calculated couplings with measured ones.", "Spin–orbit coupling is left out, which can move the gradients at and beside Np. In our tests it moved some heavy elements' by next to nothing, and Bi's in Bi₂Se₃ by over half.", "The gradients are those of the magnetic state, whose order, uneven filling of the orbitals or slight distortion can give a site a gradient or an asymmetry that the structure's symmetry forbids.", "The remaining notes are on the crystal's structure and ground state.", "The ground state's moments on neptunium are the spins alone, without the orbital moments that spin–orbit coupling brings. The real moments on neptunium, and their order, may be quite different, or they may vanish.", "With spin–orbit coupling a gap in r²SCAN+U is usually too narrow, so it needn't be nearer the real one than the gap without.", "r²SCAN+U can choose the wrong magnetic order, or give one to a crystal that really has none."], "caution": "The crystal's structure or ground state is in some doubt; see the notes after the results.", "structure": {"cell": {"a": 7.256, "b": 11.372, "c": 5.171, "beta": 130.76}, "sites": [["Np", "4e", 0, 0.1313, 0.25], ["Nb", "4e", 0, 0.6028, 0.25], ["O", "8f", 0.1507, 0.2932, 0.6606], ["O", "8f", 0.2375, 0.4676, 0.1922]], "relaxed_in": "r²SCAN+U (U = 1 eV on Np)", "starting_structure": "a calculated one, made by putting other elements into a structure from the Materials Project or the Crystallography Open Database and relaxing it with the learned potential PET-OMat"}, "values": {"sites": {"Np": {"isomer_shift_mm_per_s": 28, "quadrupole_coupling_mm_per_s": null}}}, "ground_state": {"method": "r²SCAN+U", "program": "dft", "energy_above_hull_meV_per_atom": 0, "magnetic_order": "antiferromagnetic"}, "notes_on_the_results": {"notes": ["At Np the calculation gives a quadrupole coupling eQVzz of +33.99 mm/s, from Vzz = +17.4 along c and η = 0.44, with Vzz in 10²¹ V/m².", "No quadrupole coupling is given as a value, since the f shell may be partly filled, and this calculation can't be relied on for which of its orbitals are filled.", "No hyperfine field is given, since at Np it usually comes mostly from the 5f electrons' orbital moment, which needs spin–orbit coupling.", "The remaining notes are on the crystal's structure and ground state.", "The electrons with a U may settle in several states, and this is the lowest that a search found in this cell."]}, "run_times": {"this_property": ["r²SCAN single point (24 atoms, 32 k-points, spin-polarised): 85 s on 4 vCPUs (Intel Xeon).", "r²SCAN single point (24 atoms, 112 k-points, spin-polarised): 61 s on 16 vCPUs (Intel Xeon).", "r²SCAN single point with electric field gradients (24 atoms, 112 k-points, spin-polarised, 800 eV cutoff): 2.1 min on 16 vCPUs (Intel Xeon).", "Together these used 56 vCPU-minutes."]}}